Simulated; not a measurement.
{"film": "amorphous sp²-bonded BN", "guest": "Al", "method": "Plane-wave PAW DFT in our DFT code, at Γ, in fixed periodic cells with one added atom of the guest. Many starts were proposed by a learned potential, and r²SCAN found every structure here, with a cutoff of 330 eV, coarse grids and a held total spin. Energies are single points at those structures, with a free spin and the program's search for lower electronic states, in r²SCAN, r²SCAN+rVV10 and PBEsol at 570 eV, and in HSE06 and DD-PBE0 at 510 eV. (The cutoffs are smooth, and the program's warnings quote their upper ends, 10% higher.) Another method may prefer another site, spin or path than r²SCAN's. DD-PBE0 is PBE0 with 1/ε∞ of exact exchange, here 0.27. A full shell with a wide gap was tested for a magnetic state only in r²SCAN. There is no spin–orbit coupling, and no thermal or zero-point term. A cell's highest filled and lowest empty Kohn–Sham levels are given where they lie at the guest, shifted for its images, which can put them outside the gap.", "cells": "The film is modelled by 5 periodic cells, with no surface, which were chosen from 12 for a low energy and a wide gap. Each was built from chosen groups, with no dangling bond, by Wooten, Winer and Weaire's bond switching on our own rough springs, at a chosen 2.1 g/cm³, so its chemistry is assumed, and a deposited film has more defects. The learned potential PET-MAD-S 1.6 then relaxed each, with or without a brief anneal, and kept whichever of 20 or more local disturbances lowered it, and r²SCAN+rVV10 relaxed it to zero stress. This record uses 3 of them.", "check_against_measurements": "We found no measured energy of solution or charge level to check these against. Ten ions' bonds in silica, two silicate glasses and As₂Se₃ were a mean of 3.7% from those in X-ray absorption, and mostly too long, which missed our mark of 3%. The measured ions have compensating charges nearby, which these lack, and six are in a glass of another composition.", "known_errors": "Cells scatter by a median 0.14 eV, and in 10 trials another seed's first search moved the stablest energy by a mean of 0.15 eV (each about 6% of a typical one), and at worst by 0.65 eV. In cells four times as large, 9 energies at charge +1 moved by a mean of 0.02 eV (about 1%), 16 at +2 by 0.10 eV (2%), and 10 at higher charges by 0.25 eV (5%), and at worst by 0.53 eV. About a tenth of charged sites have a potential that is centred away from the guest, and can be further off. VASP's r²SCAN, at the same structures, differed from 21 energies of solution by a mean of 0.04 eV (1.5%). A search twice as hard found a site over 0.1 eV lower for 16 of 81 charges, and ended that much higher for 3. Real films have rarer and deeper sites, and other defects, than a few small cells do, and their density may differ.", "film_alone": {"atoms_in_a_cell": {"B": 66, "N": 66}, "density_g_per_cm3": 2.14, "r²SCAN_permittivity_at_Γ_as_a_median_of_three_cells": {"static": 5.74, "optical": 3.69}, "gap_at_Γ_eV": {"r²SCAN": 2.53, "r²SCAN+rVV10": 2.5, "PBEsol": 1.99, "HSE06": 3.39, "DD-PBE0": 4.33}, "flaws_summed_over_these_cells": {"B with 4 bonds": 2}}, "definitions": "An energy of solution is that of moving one atom from its own crystal (fcc Al, relaxed in each semilocal method on a dense mesh), or from the vacuum, to the lowest site found in a cell. Any electrons go to or from the middle of that method's gap. A real contact sets another Fermi level, and each eV higher adds the charge × 1 eV, so a negative energy needn't mean that the metal dissolves. A charge is the whole cell's, and needn't be the guest's oxidation state. Its images are corrected by Kumagai and Oba's scheme. Charges from 0 to +3 were tried. A learned potential relaxed over 100 starts in a cell, in its voids and its bonds, and at each charge r²SCAN relaxed the lowest few and some others. In cell 1 r²SCAN also started from low sites found there for Ti. The guest replaces no atom, so a slow reaction with the film could end lower. A charge has values only if r²SCAN leaves no loose electron, hole or spin in the film in at least half of the cells, though the film's own bonds may take up or give a pair of electrons. A level under 0 or over the gap lies in a band. Two of the film's atoms count as bonded up to 0.33 Å over their covalent radii's sum, unless both are Si, Ge, B or P and they share two or more N, O or C neighbours. A bond is listed as broken or made only if their distance also changes by over 0.5 Å, and a metal's contacts with metals, Si or Ge aren't listed.", "stablest_charge_at_mid-gap": {"r²SCAN": "+1", "r²SCAN+rVV10": "+1", "PBEsol": "+1", "HSE06": "+1", "DD-PBE0": "+1"}, "references'_moments_μB": {"the_free_atom": 1.0}, "mean_charge_levels_over_the_valence_edge_eV": {"r²SCAN": {"+3/+1": -1.31}, "r²SCAN+rVV10": {"+3/+1": -1.3}, "PBEsol": {"+3/+1": -1.39}, "HSE06": {"+3/+1": -0.69}, "DD-PBE0": {"+3/+1": -0.21}}, "methods_agree_on": {"the_stablest_charge": true, "the_sign_from_its_crystal": true, "the_sign_from_the_free_atom": true}, "by_charge": {"+3": {"mean_from_the_free_atom_eV": {"r²SCAN+rVV10": -3.11, "PBEsol": -3.41, "HSE06": -3.34, "DD-PBE0": -3.41}, "r²SCAN_lowest_sites": {"cell 1": {"from_its_crystal_eV": 1.03, "charge_correction_in_that_eV": 2.16, "film's_bonds_changed": {"broken": {"B–N": 2}, "made": {"B–N": 5}}, "neighbours_Å": "N 1.79, N 1.85, N 1.86, N 1.91", "guest's_Bader_charge_e": 2.53, "cell's_moment_μB": 0}, "cell 2": {"charge_correction_in_that_eV": 2.59, "film's_bonds_changed": {"broken": {"B–N": 1}, "made": {"B–N": 2}}, "neighbours_Å": "N 1.85, N 1.96, N 2.04, N 2.06", "guest's_Bader_charge_e": 2.48, "cell's_moment_μB": 0, "atoms_within_3.6_Å_of_the_guest_xyz": "N 1.56 0.04 -0.99; N -0.93 -0.37 -1.69; N -0.53 -1.97 0.14; N -0.36 0.93 1.81; B -1.58 -1.37 -0.81; B 0.50 -0.34 -2.38; B 1.16 1.02 2.13; B -1.13 -0.11 2.55; B 2.54 -1.01 -0.65; B 1.79 1.18 -1.97; N -0.47 -1.38 2.55; B -0.99 -2.33 1.57; B 0.70 -2.91 -0.38; N 1.97 -2.37 -0.77; B -0.97 2.29 1.97; N 0.76 1.02 -2.91; N 1.77 -0.13 2.72; N 1.88 2.13 1.59; N -2.98 -1.19 -0.66; B 0.96 -1.37 2.83; B -1.53 -0.18 -3.06; N -0.35 3.30 1.17; B 1.11 3.25 0.99"}, "cell 3": {"charge_correction_in_that_eV": 1.49, "film's_bonds_changed": {"broken": {"B–N": 8}, "made": {"B–N": 9}}, "neighbours_Å": "N 1.82, N 1.85, N 1.89, N 2.00", "guest's_Bader_charge_e": 2.51, "cell's_moment_μB": 0, "atoms_within_3.6_Å_of_the_guest_xyz": "N 0.02 0.68 -1.69; N 1.10 0.12 1.48; N -1.48 -1.10 0.41; N -1.56 1.26 0.03; B -2.12 0.12 0.79; B -1.26 1.26 -1.43; B -0.94 -1.85 1.48; B 0.62 -0.47 2.67; B 2.37 0.81 1.38; B 1.61 2.38 -0.61; N 2.55 1.56 0.14; N -0.70 -1.09 2.74; B 0.56 1.57 -2.65; B -1.75 2.55 0.67; N 1.90 -2.77 0.23; N 0.77 3.35 0.07; N 0.60 -2.78 -1.95; N -2.76 0.34 2.08; N -0.36 -3.20 1.32; B -1.76 -0.14 3.04; N -0.94 2.89 1.82; N 1.72 2.31 -2.14"}}}}, "charges_with_no_value": {"0": "In r²SCAN much of the spin lies in the film, away from the guest, in most or all of the cells.", "+2": "In r²SCAN a hole lies in the film, or in a new bond between its anions, in most or all of the cells."}, "doubts": ["Some of these results are doubtful; see the notes after them."], "notes_on_the_results": {"doubts": ["At charge +1 in cell 3, a site that was lower only by the film's own settling was passed over.", "At charge +1, the cells' sites rank quite differently in PBEsol than in r²SCAN, so the mean there is probably too high, and its levels unsure.", "At charge +3 in cell 1, the film ends 1.11 eV lower in r²SCAN once the guest is taken out again, and that gain isn't counted.", "At charge +3 in cell 2, the film ends 2.75 eV lower in r²SCAN once the guest is taken out again, and that gain isn't counted.", "At charge +3 in cell 3, a site that was lower only by the film's own settling was passed over.", "At charge +3 in cell 3, the film ends 0.55 eV lower in r²SCAN once the guest is taken out again, and that gain isn't counted."]}, "run_times": ["the guest's starting places, by geometry alone, 3 runs: 11 to 12 s each on 4 vCPUs (AMD EPYC).", "relaxations with a learned potential, and not DFT, 24 runs (133 atoms): 7 to 31 s each on one shared H100.", "relaxations at each charge, in r²SCAN at the searches' cutoff, in our DFT code, 3 runs (133 atoms): 971 to 1,629 s each on 8 vCPUs (AMD EPYC).", "relaxations at each charge, in r²SCAN at the searches' cutoff, in our DFT code, 7 runs (133 atoms): 58 to 469 s each on 4 vCPUs (AMD EPYC, AMD EPYC 9755, AMD EPYC 9845, Intel Xeon).", "relaxations of the film with the guest taken out, in r²SCAN at the searches' cutoff, in our DFT code, 8 runs (132 atoms): 80 to 1,273 s each on 4 vCPUs (AMD EPYC, AMD EPYC 9755, Intel Xeon).", "single points in r²SCAN, with the search for lower states, in our DFT code, 6 runs (132 atoms): 27 to 633 s each on 8 vCPUs (AMD EPYC, AMD EPYC 9755, Intel Xeon).", "single points in r²SCAN, then r²SCAN+rVV10, then PBEsol, with the search for lower states, in our DFT code, 12 runs (132 to 133 atoms): 33 to 367 s each on 8 vCPUs (AMD EPYC, AMD EPYC 9755).", "single points in HSE06, then DD-PBE0, with the search for lower states, in our DFT code, 8 runs (132 to 133 atoms): 11 to 33 s each on one H200.", "single points in HSE06, then DD-PBE0, with the search for lower states, in our DFT code, 2 runs (133 atoms): 13 to 24 s each on one H100.", "single points in HSE06, then DD-PBE0, with the search for lower states, in our DFT code, 2 runs (133 atoms): 237 to 2,871 s each on 16 vCPUs (Intel Xeon).", "the free atom in r²SCAN, in our DFT code (1 atoms): 227 s on 8 vCPUs (AMD EPYC).", "the free atom in r²SCAN+rVV10, in our DFT code (1 atoms): 298 s on 8 vCPUs (AMD EPYC).", "the free atom in PBEsol, in our DFT code (1 atoms): 52 s on 8 vCPUs (AMD EPYC).", "the free atom in HSE06, in our DFT code (1 atoms): 107 s on 8 vCPUs (AMD EPYC).", "the free atom in DD-PBE0, in our DFT code (1 atoms): 137 s on 8 vCPUs (AMD EPYC).", "the guest's own crystal, relaxed in r²SCAN, in our DFT code (1 atoms): 9 s on 8 vCPUs (AMD EPYC).", "the guest's own crystal, relaxed in r²SCAN+rVV10, in our DFT code (1 atoms): 8 s on 8 vCPUs (AMD EPYC).", "the guest's own crystal, relaxed in PBEsol, in our DFT code (1 atoms): 6 s on 8 vCPUs (AMD EPYC)."]}